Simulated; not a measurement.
{"formula": "V2AlC", "space_group": "P6_3/mmc", "property": "the optical frequencies, with the atoms that move in each", "method": {"name": "lattice dynamics at Γ, starting from the crystal as relaxed in BEEF-vdW", "program": "VASP 6.6.1", "run_in": "BEEF-vdW", "as_run": ["VASP calculated the vibrations at Γ from displacements in BEEF-vdW, for the relaxed crystal."], "in_general": "The harmonic frequencies at the zone centre of the primitive cell are calculated in the ground state's own method and magnetic order, for a metal or an insulator. They leave out the longitudinal shift, anharmonicity and the rest of the zone, so they can't show that a crystal is stable. Against 15 or more crystals' measurements, r²SCAN's and HSE06's highest frequency was typically 2 or 3% off, more if soft. Our DFT code gives the force constants, or VASP the forces on displaced atoms, from which our own scripts take them. The scripts impose the crystal's symmetry and the acoustic sum rule, and find the modes."}, "notes": ["VASP calculated the vibrations at Γ from displacements in BEEF-vdW, for the relaxed crystal."], "values": {"lowest_optical_vibration_at_Γ_in_cm⁻¹": 109, "highest_vibration_at_Γ_without_the_longitudinal_shift_in_cm⁻¹": 692}, "structure": {"cell": {"a": 2.902, "c": 13.144}, "sites": [["V", "4f", "1/3", "2/3", 0.5856], ["Al", "2c", "1/3", "2/3", 0.25], ["C", "2a", 0, 0, 0]], "relaxed_in": "BEEF-vdW", "starting_structure": "a calculated one from the Materials Project"}, "notes_on_the_results": {"notes": ["Optical vibrations at Γ in cm⁻¹, each with the element that has the largest share of its kinetic energy: 109 (×2, 90% V), 159 (×2, 88% Al), 164 (90% V), 193 (×2, 81% Al), 255 (×2, 100% V), 256 (×2, 88% V), 260 (63% Al), 353 (81% Al), 357 (100% V), 391 (63% V), 656 (90% C), 657 (90% C), 692 (×2, 90% C), 692 (×2, 90% C).", "Each element's frequency in cm⁻¹, if one of its atoms moved in every primitive cell, all in step, with the other atoms held, as a root mean square over sites and directions: V 269, Al 231 and C 646. That leaves out the forces between an atom and its own copies, the nearest 2.9 Å away, so an atom that moved alone could be far faster. The root mean square of all the frequencies at Γ, with the three acoustic ones as zero, is 392 cm⁻¹."]}, "run_times": {"this_calculation": ["VASP, BEEF-vdW forces in one displaced cell for Γ phonons, 5 runs (8 atoms, 1,156 k-points): 2.5 to 6.8 min each on 16 vCPUs, summing to 27 min."]}}